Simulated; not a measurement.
{"formula": "LiMg2HgF8", "space_group": "Cmmm", "property": "magnetic ground state among collinear orders", "method": {"name": "r²SCAN", "program": "dft", "known_error": "On insulators without a U in our tests, it told rightly whether a magnet has a net moment or is an antiferromagnet in 124 of 135, missed measured ordered moments by 0.4 μB on average, and gave an order to 9 of 22 that really have none. Its competing phases and elements may have used any of our builds. Put on one zero, their energies agreed within 0.13 meV per atom in nine of ten, but about one magnetic run in fifty ended in another state."}, "notes": ["The moments are spins alone, and a site's is that within a sphere whose radius is about 0.4 of its atom's shortest bond.", "A label such as F3 counts that element's sites, in the structure's order.", "The values with spin–orbit coupling rest on a further run, with no atom moved and the spins started along c. All the others leave it out."], "caution": "Some of these results are doubtful; see the notes after them.", "structure": {"cell": {"a": 6.766, "b": 7.073, "c": 6.101}, "sites": [["Li", "2a", 0, 0, 0], ["Mg", "4l", 0, 0.5, 0.2407], ["Hg", "2d", 0, 0, 0.5], ["F", "4i", 0, 0.315, 0], ["F", "4j", 0, 0.3283, 0.5], ["F", "8o", 0.2004, 0, 0.2382]], "relaxed_in": "r²SCAN", "starting_structure": "a calculated one from the Alexandria database"}, "values": {"magnetic_order": "antiferromagnetic", "kind_of_order_is_decided_in_this_method": true, "net_moment_μB_per_formula_unit": 0.0, "site_moments_μB": {"Hg": [0.33, -0.33], "F3": [0.15, -0.15]}, "with_spin_orbit": {"sizes_of_spin_moments_μB": {"Hg": 0.33, "F": {"from": 0.0, "to": 0.15}}}, "without_it_on_the_same_k_points": {"sizes_of_spin_moments_μB": {"Hg": 0.33, "F": {"from": 0.0, "to": 0.15}}}, "list_of_orders": [{"order": "the ground state's order (spins opposed in half of the Hg–Hg pairs at 4.89 Å and all at 6.10 Å)", "energy_meV_per_magnetic_atom": -2.4}, {"order": "spins opposed in all of the Hg–Hg pairs at 4.89 Å and all at 6.10 Å", "energy_meV_per_magnetic_atom": -2.3}, {"order": "spins opposed in none of the Hg–Hg pairs at 4.89 Å and all at 6.10 Å", "energy_meV_per_magnetic_atom": -2.0}, {"order": "spins opposed in half of the Hg–Hg pairs at 4.89 Å and none at 6.10 Å", "energy_meV_per_magnetic_atom": -1.5}, {"order": "parallel spins", "energy_meV_per_magnetic_atom": 0}]}, "ground_state": {"method": "r²SCAN", "program": "dft", "energy_above_hull_meV_per_atom": 58}, "notes_on_the_results": {"notes": ["By their coarse meshes of k-points, the list's energies can be several meV off.", "Spins are opposed in half of the Hg–Hg pairs at 4.89 Å and in all at 6.10 Å. The spins form alternating (111) layers, 3.8 Å apart.", "This is the lowest state found from seven collinear starts. The list's distances and energies, per Hg, are from rougher runs with fewer k-points, on the structure relaxed from parallel spins. With the full k-points, and relaxed only where that promised a gain, this state lies 2.4 meV per Hg below parallel spins. Relaxing this order promised next to no gain, so its structure is the one to which the parallel start relaxed. The list leaves out further states, from −0.1 up.", "In r²SCAN, a gap as narrow as this crystal's is often half the real one, or less."]}}